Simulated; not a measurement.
{"formula": "La2IrGa8", "space_group": "P4/mmm", "property": "optical response and colour of a metal", "method": {"name": "r²SCAN", "program": "dft", "known_error": "In our tests on 21 metals, its reflectance near 633 nm missed the measured one by 4 percentage points in the median, but by 19 to 28 in copper, TiN and AuAl₂, and in an earlier test by 38 in VN."}, "notes": ["The spectrum is that of independent particles, without local fields or spin–orbit coupling. The free electrons' damping isn't calculated, but taken as 0.1 eV. The transitions between bands are smeared by 0.1 eV, and their lifetimes, which would smooth peaks and dips, are left out.", "A reflectance is a flat surface's at normal incidence, and the colour is that of its mirror reflection in daylight. They and ε are means over polarisations. The film is free-standing and has that mean ε, and the sunlight is AM1.5G. The sphere is far smaller than the wavelength, and a value for a range is a mean over photon energy.", "r²SCAN misplaces the f levels of La, so the transitions from or to them are unreliable.", "The lowest plasmon is taken as the first energy at which ε₁ rises through zero with an ε₂ under 2, or under 5 if that zero is sharp. The strongest peak of energy loss can lie far higher. Over 8 eV ε₁ often grazes zero, so the plasmon can be many eV wide, and another zero could have counted. Its energy hasn't been tested against measurement."], "structure": {"cell": {"a": 4.414, "c": 11.527}, "sites": [["La", "2g", 0, 0, 0.3033], ["Ir", "1a", 0, 0, 0], ["Ga", "2e", 0, 0.5, 0.5], ["Ga", "2h", 0.5, 0.5, 0.2931], ["Ga", "4i", 0, 0.5, 0.1146]], "relaxed_in": "r²SCAN", "starting_structure": "a calculated one from the Alexandria database"}, "values": {"unscreened_plasma_energy_of_free_electrons_eV": 4.75, "least_unscreened_plasma_energy_over_polarisations_eV": 2.87, "polarisation_of_plasmon_and_onset": "across c", "lowest_plasmon_eV": 13.69, "interband_onset_eV": null, "reflectance_percent": {"450 nm": 63, "550 nm": 64, "633 nm": 63, "650 nm": 63}, "permittivity_at_633_nm": {"ε1": -5.7, "ε2": 23}, "interband_ε2": {"0.5 eV": 60, "0.75 eV": 46, "1 eV": 41, "1.25 eV": 41, "1.5 eV": 32, "2 eV": 22, "3 eV": 9.8, "5 eV": 8.5}, "plasmonic_quality_−ε1/ε2_at_633_nm": 0.25, "colour_CIELAB": {"L*": 84, "a*": -1, "b*": 1, "C*": 1}, "sunlight_absorbed_by_an_opaque_piece_percent": 34, "daylight_through_a_10_nm_film_percent": 19, "width_of_hyperbolic_range_eV": 0.0, "absorption_of_a_small_sphere_in_water_um2_per_um3": {"400 to 700 nm": 16, "700 to 1350 nm": 4.0}, "mean_interband_ε2_from_800_to_2500_nm": 43}, "ground_state": {"method": "r²SCAN", "program": "dft", "energy_above_hull_meV_per_atom": 120, "magnetic_order": "none"}, "notes_on_the_results": {"notes": ["The free electrons' plasma energy is 4.75 eV (5.5 across c and 2.9 along c). The plasmon is given for light polarised across c, where the crystal conducts best. That polarisation's ε₁ first rises through zero at 4.00 eV, but with an ε₂ of 8.1 that is too damped to count as a plasmon. The lowest zero that is sharp, or has little loss, is the plasmon at 13.69 eV.", "For light polarised across c, the ε₂ of the transitions between bands is already over 1 at 0.3 eV, the lowest energy that is looked at, so no onset is given. A clear window, in which it stays under 1 just above the plasmon, is looked for only where the plasmon lies under 5 eV.", "At 633 nm, by axis, ε is −12 + 21i across c and 6.5 + 26i along c. Depending on the polarisation, it reflects 67% across c and 55% along c, a contrast of 12 points.", "The absorption of a small sphere of it in water has no strong, clear peak between 0.5 and 5 eV, but rises to 56 μm² per μm³ by 5 eV. The sphere's plasmon needs ε₁ near −3.5 and a small ε₂.", "From 0.3 eV, the lowest energy that is looked at, to 1.23 eV, ε₁ is negative for one polarisation and positive for another, and that is the widest of several such stretches. But to count as hyperbolic it has to be larger in size than ε₂ in both, and no such range is 0.05 eV wide. Within that stretch it comes nearest at 1.04 eV, where ε is −17 + 37i across c and 14 + 51i along c."]}, "run_times": {"this_property": ["r²SCAN single point with independent-particle optics (11 atoms, 256 k-points, 128-point k-mesh for the optics, 168 bands, k·p interpolation between the k-points): 2.0 min on 4 vCPUs (AMD EPYC)."]}}